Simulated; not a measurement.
{"property": "migration barrier of a dopant or an impurity", "host": "Co", "host_structure": "hcp", "guest": "N", "defect": "interstitial N", "definition": "The highest point of the lowest path that was found on which the guest can travel without end in at least one direction, counted from the defect's lowest form (a form is a relaxed local minimum). As for diffusion in equilibrium, the path needn't pass through that form, though a guest that starts there has to get out of it first. The guest may take a host atom's site while that atom stays beside it (within 3.3 Å for the lowest form, unless the path has a lower one, and about 4.7 Å on the way). It leaves out the energy to form the defect, and any trapping at others.", "method": "Plane-wave PAW DFT in our DFT code, on the host's r²SCAN lattice, with the supercell fixed and all atoms free. Forms were relaxed from many starts and joined by climbing-image elastic bands, in r²SCAN at 420 eV, in 96 sites with 2×2×2 k-points. In all it took 14 relaxations and 15 bands in r²SCAN. r²SCAN's barrier is from single points on the deciding structures, at 520 eV with 5×5×4 k-points. The moments were free, from one start in which none was reversed. There is no zero-point, thermal, spin–orbit or added dispersion term.", "known_errors": "r²SCAN missed 13 measured barriers of H, C, N and O in elemental metals by 0.18 eV on average (at worst 0.60 too high). No compound was checked. The search can miss a lower form or path. A second one, with other random starts and twice the effort, moved 3 of 97 barriers by over 0.1 eV. VASP, on the same structures, came within 0.02 eV of 18 r²SCAN barriers of closed-shell defects in hosts with a gap, on average, and 0.11 at worst.", "doubts": ["In r²SCAN this host's supercell distorts by itself, as its close-packed layers shift by about 0.02 Å into pairs, which gains about 0.3 eV. That is probably the functional's error. The resting form and the saddle needn't keep the same amount of it, so the barrier and any activation energy may be off by a part of that gain."], "migration_barrier_eV": {"r2SCAN": 1.35}, "r2SCAN_barrier_is_for_travel": "within the (0 0 1) plane", "directions": {"about": "These are r²SCAN's as relaxed, and those by extent count from form A. Directions and planes are in the conventional cell, and stand for their equivalents, which together may span more dimensions than one path does. All but the lowest had a lighter search, and so are upper bounds.", "r2SCAN_barriers_by_extent_of_travel_eV": {"within the (0 0 1) plane": 1.38, "in all three dimensions": 1.52}}, "path": {"about": "Structures and energies here are r²SCAN's as relaxed, before the final single points, and energies count from form A. A letter stands for all of a form's copies by symmetry, and a hop may be taken either way. Up to five of the lowest forms are listed, with those on the path. Other atoms than those named may lie well off their sites.", "forms": {"A": {"r2SCAN_energy_eV": 0.0, "is": "N between the sites. Nearest to the guest are 6 Co at 1.84 to 1.85 Å."}, "B": {"r2SCAN_energy_eV": 1.24, "is": "N between the sites. Nearest to the guest are 5 Co at 1.74 to 1.92 Å."}}, "hops": [{"hop": 1, "between": ["A", "A"], "largest_moves": "N by 2.5 Å", "r2SCAN_energies_along_it_eV": [0.0, 0.32, 1.21, 1.38, 1.3, 0.75, 0.13, 0.03], "is_the_highest": true}], "a_sequence_of_hops_that_repeats": [1], "at_the_highest_saddle": "Nearest to the guest are 2 Co at 1.72 Å and 4 Co at 2.03 to 2.04 Å."}, "r2SCAN_as_relaxed_by_sites_in_the_supercell_eV": {"96": 1.38}, "structures": {"about": "The cells are the host's r²SCAN ones. The atoms are those within 4.5 Å of the guest, in Å from it, as r²SCAN relaxed them. The saddle needn't lie beside the lowest form.", "space_group": "P6_3/mmc (194)", "conventional_cell_ang": [[2.472, 0.0, 0.0], [-1.236, 2.141, 0.0], [0.0, 0.0, 4.018]], "supercell_ang": [[9.887, 0.0, 0.0], [-4.944, 8.563, 0.0], [0.0, 0.0, 12.053]], "lowest_form": ["N 0.00 0.00 0.00", "Co 1.30 -0.75 -1.06", "Co -1.30 0.75 1.06", "Co 1.31 0.75 1.06", "Co 0.01 -1.51 1.06", "Co -1.31 -0.75 -1.06", "Co -0.01 1.51 -1.06", "Co 2.51 1.45 -1.04", "Co -2.51 -1.45 1.04", "Co 0.00 -2.89 -1.04", "Co 0.00 2.90 1.04", "Co 2.51 -1.45 1.04", "Co -2.51 1.45 -1.04", "Co -1.24 0.72 -3.01", "Co 1.24 -0.72 3.01", "Co 1.25 0.72 -3.01", "Co 0.01 -1.44 -3.01", "Co -0.01 1.44 3.01", "Co -1.25 -0.72 3.01", "Co 3.71 -0.71 -1.03", "Co 2.47 -2.86 -1.03", "Co -2.47 2.86 1.03", "Co -3.71 0.71 1.03", "Co -1.23 -3.58 1.03", "Co 2.48 2.86 1.03", "Co 1.23 3.58 -1.03", "Co -2.48 -2.86 -1.03", "Co 1.24 -3.58 1.03", "Co -3.72 -0.71 -1.03", "Co 3.72 0.71 1.03", "Co -1.24 3.58 -1.03", "Co -2.48 -1.44 -3.01", "Co -0.01 -2.87 3.01", "Co 2.48 1.44 3.01", "Co 0.01 2.87 -3.01", "Co 2.49 -1.44 -3.02", "Co -2.49 1.44 3.02"], "highest_saddle": ["N 0.00 0.00 0.00", "Co -0.91 -0.51 1.37", "Co 0.91 0.51 -1.37", "Co 1.74 -0.40 0.97", "Co -1.74 0.40 -0.97", "Co -0.53 -1.71 -0.97", "Co 0.53 1.71 0.97", "Co 0.57 -2.57 1.06", "Co 1.94 -1.77 -1.06", "Co -0.57 2.57 -1.06", "Co -1.94 1.78 1.06", "Co 0.57 0.34 3.07", "Co -0.57 -0.34 -3.07", "Co -1.93 -2.59 1.02", "Co 1.93 2.59 -1.02", "Co 3.21 0.38 -1.03", "Co -3.21 -0.38 1.03", "Co 3.04 1.76 1.00", "Co -3.04 -1.75 -1.00", "Co -0.64 -1.89 3.14", "Co 0.64 1.89 -3.14", "Co 1.97 -0.40 -3.14", "Co -1.97 0.41 3.14", "Co 1.81 -1.80 2.99", "Co -1.81 1.80 -2.99", "Co 0.67 -2.49 -2.99", "Co -0.67 2.49 2.99", "Co 3.04 -2.51 1.02", "Co 0.65 -3.89 -1.02", "Co -0.65 3.89 1.02", "Co -3.05 2.51 -1.02", "Co 3.02 0.33 2.96", "Co -3.02 -0.33 -2.96", "Co -1.78 -2.47 -2.96", "Co 1.78 2.47 2.96", "Co 4.25 -0.38 1.01", "Co -4.25 0.38 -1.01", "Co -1.80 -3.87 -1.01", "Co 1.80 3.88 1.01"]}, "warnings_in_any_run_including_those_set_aside": {"cutoff_below_recommended": "The cutoff of 420 eV is below the recommended 500 eV.", "neb_end_point": "The last end point has a residual force of 0.0742 eV/Å, so the barrier from this end point is underestimated.", "neb_electronic_states": "The barrier may be based on energies from two different electronic states."}, "run_times": ["a stretch of the search, which is many r²SCAN relaxations and elastic bands, in our DFT code, 3 runs (97 atoms): 5,517 to 7,116 s each on 32 vCPUs (AMD EPYC).", "r²SCAN single point, at the higher cutoff and on the finer mesh, in our DFT code, 3 runs (97 atoms): 588 to 1,034 s each on 16 vCPUs (AMD EPYC).", "r²SCAN single point, at the higher cutoff and on the finer mesh, in our DFT code, 3 runs (97 atoms): 553 to 654 s each on 32 vCPUs (AMD EPYC)."]}